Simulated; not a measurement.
{"formula": "Cu3NbTe4", "space_group": "P-43m", "property": "band gap's change with temperature", "method": {"name": "the non-adiabatic theory of Allen, Heine and Cardona, with r²SCAN's electrons and harmonic phonons from displaced atoms in a supercell, and a learned potential's thermal expansion", "program": "VASP 6.6.1, with our DFT code for the Born charges, the electronic permittivity and the expansion's effect on the gap; UPET 0.3.1 for the learned potentials; phonopy 4.13.0 to test the phonons; and our own scripts for the force constants, the longest polar waves, Fröhlich's estimate and the expansion", "known_error": "In our tests on tetrahedral group IV, III–V and II–VI semiconductors, 12 slopes near 300 K were typically 12% off measurement, mostly too gentle, and 15 zero-point shifts 40% off (most against the values in Miglio et al., arXiv:2011.12765), mostly too large in size, but other crystals may err far more: in LiH the method missed nearly all of the gap's measured fall from 0 to 300 K."}, "notes": ["Each shift, and each change of the cell, is from the static crystal, whose atoms are at rest. A band edge's shift is positive upward in energy. The edges' wave vectors are the ground state's, and a real or warm crystal may order its valleys otherwise. Excitons, spin–orbit coupling and the phonons' anharmonicity are left out.", "The thermal expansion is by the quasi-harmonic approximation to first order, in the learned potential PET-OMAD, on a structure that the potential relaxed and DFT didn't. Its strains are put on the cell that is given, and DFT gives their effect on the gap.", "Such potentials' expansions are typically 10 to 20% off measurement, and sometimes far more.", "The phonons were calculated in one supercell, of 64 atoms and with one wave vector for its electrons, and interpolated to a mesh of 12×12×12, with a correction for longer polar waves.", "With Te, spin–orbit coupling can change an edge and its shift.", "The vibrations are calculated without rVV10, in the cell that was relaxed with it.", "The real gap of some compounds of Cu widens with warming. If this is such a crystal, even the slope's sign may be wrong. After our tests, and with our DFT code, this method gave PbTe +0.03 meV/K in all and −0.08 at a fixed lattice, against a measured +0.3 to +0.5 (quoted in arXiv:1809.02643).", "Fröhlich's binding, αħω, is what the field of the polar phonons alone would give a carrier at its band edge, and is only for comparison. Its mass is the square of the mean of √m over directions and over the edge's bands, a polar phonon's energy from the edge.", "The gap at 300 K is the ground state's gap without spin–orbit coupling plus the shift, so it has that gap's error.", "The remaining notes are on the crystal's structure and ground state.", "r²SCAN+rVV10 puts Cu's and Ag's filled d levels too high, so such a compound's gap is typically 0.6 to 1.1 eV too narrow, and can close."], "values": {"slope_at_300_K_meV_per_K": -0.17, "zero_point_shift_meV": -14, "shift_at_300_K_meV": -53, "change_from_0_to_300_K_meV": -39, "band_gap_at_300_K_in_r²SCAN+rVV10_eV": 1.02, "by_vibrations_at_a_fixed_lattice": {"slope_at_300_K_meV_per_K": -0.22, "zero_point_shift_meV": -20, "shift_at_300_K_meV": -73}, "by_thermal_expansion": {"slope_at_300_K_meV_per_K": 0.06, "zero_point_shift_meV": 6, "shift_at_300_K_meV": 20}, "valence_edge_at_a_fixed_lattice": {"at": "R", "slope_at_300_K_meV_per_K": 0.08, "zero_point_shift_meV": 8, "shift_at_300_K_meV": 27}, "conduction_edge_at_a_fixed_lattice": {"at": "X", "slope_at_300_K_meV_per_K": -0.14, "zero_point_shift_meV": -13, "shift_at_300_K_meV": -46}, "frohlich_coupling": {"hole": 0.079, "electron": 0.12}, "frohlich_binding_meV": {"hole": 1, "electron": 2}, "frohlich_mass_m_e": {"hole": 0.48, "electron": 1.0}, "mean_electronic_permittivity": 9.4, "mean_static_permittivity": 9.8, "mean_polar_phonon_meV": 17, "mean_phonon_meV": 17, "rms_displacement_along_one_axis_pm": {"Cu": {"0 K": 4.9, "300 K": 11.5}, "Nb": {"0 K": 3.5, "300 K": 8.3}, "Te": {"0 K": 3.9, "300 K": 10.1}}, "volume_change_in_a_learned_potential_percent": {"0 K": 0.48, "300 K": 1.61}}, "structure": {"cell": {"a": 5.906}, "sites": [["Cu", "3c", 0, 0.5, 0.5], ["Nb", "1b", 0.5, 0.5, 0.5], ["Te", "4e", 0.2408, 0.2408, 0.2408]], "relaxed_in": "r²SCAN+rVV10", "starting_structure": "a calculated one from the Materials Project"}, "ground_state": {"method": "r²SCAN+rVV10", "program": "our DFT code", "energy_above_hull_meV_per_atom": 0, "band_gap_eV": 1.07, "band_gap_with_spin_orbit_eV": 0.99, "magnetic_order": "none"}, "notes_on_the_results": {"notes": ["A second learned potential, PET-MAD, gives its own expansion, likewise of a structure that it relaxed, which moves the gap by +6 meV at 0 K and +17 meV at 300 K, with a slope of +0.049 meV/K.", "Halving that mesh moves the shifts at 0 and 300 K by 2 and 1 meV, and the slope by 0.01 meV/K.", "In VASP's runs for the vibrations, the gap between the wave vectors of the ground state's edges is 1.09 eV before any shift."]}, "run_times": {"this_property": ["Our DFT code, r²SCAN single point (8 atoms, 5×5×5 k-mesh): 7 s on 4 vCPUs (AMD EPYC).", "Our DFT code, r²SCAN DFPT permittivity and Born charges with their ground state (8 atoms, 5×5×5 k-mesh, further k-points of its own for the field's response): 46 s on 4 vCPUs (AMD EPYC).", "The learned potential PET-OMAD, relaxation, and quasi-harmonic phonons in supercells (8-atom unit cell): 44 s on 4 vCPUs (Intel Xeon).", "Our DFT code, r²SCAN+rVV10 single point, 7 runs (8 atoms, 256 k-points): 10 s each on 4 vCPUs (AMD EPYC), summing to 70 s.", "Our DFT code, r²SCAN+rVV10 single point with band energies, 7 runs (8 atoms, 54 k-points, bands at 27 k-points): 13 to 15 s each on 4 vCPUs (AMD EPYC), summing to 1.7 min.", "The learned potential PET-MAD, relaxation, and quasi-harmonic phonons in supercells (8-atom unit cell): 71 s on 4 vCPUs (Intel Xeon).", "Our DFT code, r²SCAN+rVV10 single point with band energies (8 atoms, 54 k-points, bands at 9 k-points): 9 s on 4 vCPUs (AMD EPYC)."]}}